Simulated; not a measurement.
{"formula": "Na2SrCdF6", "space_group": "P2_1/c", "property": "refractive index and optical absorption", "method": {"name": "r²SCAN by independent particles, moved to HSE06's gap, without excitons, local fields, phonons or spin–orbit coupling", "program": "dft", "known_error": "In our tests on 54 crystals with direct gaps over 1.2 eV, it missed the refractive index measured below the gap by 3% on average, while Abbe numbers were about a quarter too high, and absorption near the edge was often only half the measured."}, "notes": ["The onsets rest on HSE06's gap, which is too narrow in such halides, and leave out excitons, which lower a real edge and so take back part of that error. In our tests on five, that gap lay from 1.5 eV under the measured edge of absorption to 0.3 above it.", "The remaining notes are on the crystal's structure and ground state.", "The gap of a halide in r²SCAN is typically 25 to 35% too narrow, by our tests."], "values": {"refractive_index_at_long_wavelengths": 1.42, "electronic_permittivity": 2.03, "refractive_index_at_589_nm": 1.43, "birefringence_at_long_wavelengths": 0.008, "birefringence_at_589_nm": 0.008, "abbe_number": 82, "onset_of_direct_absorption_at_1_per_μm_eV": 7.41, "onset_above_band_gap_eV": 0.62, "onset_of_direct_absorption_at_10_per_μm_eV": 7.91, "direct_absorption_at_589_nm_per_μm": 0, "efficiency_of_an_ideal_solar_cell_0.5_μm_thick_by_direct_absorption_percent": 0.0}, "structure": {"cell": {"a": 5.861, "b": 6.118, "c": 10.173, "beta": 124.24}, "sites": [["Na", "4e", 0.2274, 0.0435, 0.7233], ["Sr", "2a", 0, 0, 0], ["Cd", "2d", 0.5, 0, 0.5], ["F", "4e", 0.1291, 0.1569, 0.4574], ["F", "4e", 0.2324, 0.6956, 0.4004], ["F", "4e", 0.4017, 0.1055, 0.2618]], "relaxed_in": "r²SCAN", "starting_structure": "a calculated one from the Alexandria database"}, "ground_state": {"method": "r²SCAN", "program": "dft", "energy_above_hull_meV_per_atom": 79, "magnetic_order": "none"}, "notes_on_the_results": {"notes": ["Every transition is moved up by 1.38 eV, which makes the least direct gap 6.95 eV, as in HSE06. The band gap in HSE06 is 6.79 eV, and without phonons nothing is absorbed between the two.", "The transition across r²SCAN's least direct gap, at Γ, is forbidden or nearly so: its Kane energy 2|p|²/m is under 0.01 eV. The first transition at that point whose mean Kane energy is 1 eV or more lies 0.48 eV higher.", "Direct absorption that is under 1 per μm, but can still matter in a thick piece, begins at the least direct gap of 6.95 eV.", "Some polarisation reaches 1 per μm at 7.36 eV, and at 7.49 eV all of them do, a spread of 0.13 eV. The first polarisation lies nearly perpendicular to the bc plane and the last along b, 90° apart.", "Up to 14 eV, the mean ε₂, smoothed by 0.1 eV, has peaks of 1.2 at 9.5 eV, 1.0 at 10.8 eV and 1.7 at 12.4 eV."]}, "run_times": {"this_property": ["HSE06 single point with band energies (20 atoms, 24 k-points, bands at 5 k-points): 32 s on 16 vCPUs (Intel Xeon).", "r²SCAN single point with independent-particle optics (20 atoms, 60 k-points, 168 bands, k·p interpolation between the k-points): 95 s on 4 vCPUs (Intel Xeon).", "r²SCAN single point with independent-particle optics (20 atoms, 60 k-points, 1 k-point for the optics, 53 empty bands): 37 s on 4 vCPUs (Intel Xeon).", "Together these used 17 vCPU-minutes."]}}